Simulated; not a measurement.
{"guest": "Al", "face": "ZrSi₂(021)", "about": "Al in place of Si, from the face inwards. That bears on whether it gathers at the face of a growing film of ZrSi2, or is buried in it. The face was cut from the crystal with a = 3.70, b = 14.79, c = 3.67 Å, with Si outermost.", "method": "Plane-wave PAW DFT in VASP 6.6.1, with its usual datasets at 450 eV. rev-vdW-DF2 made the structures, from the proposals of the learned potential PET-MAD. RPBE, BEEF-vdW and r²SCAN+rVV10 are single points on those, with all lengths scaled to each one's own lattice. The face is an ideal one, in a small cell with no other defect, and energies are electronic unless they say otherwise. The slab is Zr16Si32, 12.2 Å thick with its lowest 16 atoms held, in a cell of 0.61 nm² by 25.7 Å. Its k-mesh is 3×3 for structures and 4×5 shifted for energies, which are extrapolated from a Gaussian smearing of 0.2 eV, and have a dipole correction. The slab's runs have no spin, and each state was tested for a magnet from one start in rev-vdW-DF2. Against rev-vdW-DF2's, lengths are +0.7% in RPBE, +0.0% in BEEF-vdW, -0.2% in r²SCAN+rVV10. The guest is counted from solid Al, and the atom that it replaces from solid Si, which needn't be in equilibrium with this compound.", "search": "One Si atom was replaced in each of 4 of its planes, which belong to 2 unlike sublattices. Energies are compared within each. At each site, PET-MAD relaxed 32 starts up to 1.5 Å off the site, and DFT the lowest one or two that stayed within 2.4 Å of it and left the other atoms on theirs. Any structure in which whole planes of the film had slid was set aside, even if lower, since these values are for the unfaulted film. The guest may be lower between the atoms, on top of the face, or where a neighbour has filled the site, none of which is sought here, and nor is any barrier.", "known_errors": ["Our check against measurements, mostly quoted ones, had only lone atoms in pure metals, with no halogen and only two on a lattice site. It added the interstitials' zero-point energies. For the deepest H's energy against the enthalpy of solution in the bulk, in 14 cases (H), rev-vdW-DF2 was off by a mean 0.11 eV (24% of their mean size), and by 21% in the changes between them, which met our mark. The first figure is 42% in RPBE, 52% in BEEF-vdW and 23% in r²SCAN+rVV10. For the face's state against the deepest, beside the enthalpy of segregation, in 15 cases (C, S, Si and H), rev-vdW-DF2 was off by a mean 0.29 eV (23% of their mean size), and by 56% in the changes between them, which missed our mark. The first figure is 25% in RPBE, 25% in BEEF-vdW and 30% in r²SCAN+rVV10. Those on a lattice site were off by 0.70 eV (50%) and 0.75 eV (79%), against measurements that we had marked beforehand as weak.", "In random samples, the differences between a case's states and tops moved by a mean 0.01 eV (1% of their mean size) and at most 0.10 eV, in 174 cases, with two more k-points each way in rev-vdW-DF2. Lone atoms' formation energies then moved by a mean 0.01 eV (1% of their mean size) and at most 0.14 eV, in 171 cases. The Bader charges' grid wasn't tested.", "Our DFT code, a second code with its own datasets, differed on the energies between states and tops by a mean 0.02 eV (1% of their mean size) and at most 0.14 eV, in 122 cases, and in r²SCAN+rVV10 by a mean 0.02 eV (1% of their mean size) and at most 0.15 eV, in 122 cases. It didn't repeat the formation energies.", "On lattice sites, a larger slab moved those differences in rev-vdW-DF2 by a mean 0.11 eV (13% of their mean size) and at most 0.53 eV, in 18 cases, and the formation energies by a mean 0.09 eV (5% of their mean size) and at most 0.59 eV, in 20 cases.", "Between the atoms, a larger slab moved those differences in rev-vdW-DF2 by a mean 0.08 eV (4% of their mean size) and at most 0.37 eV, in 9 cases, and the formation energies by a mean 0.05 eV (4% of their mean size) and at most 0.20 eV, in 9 cases.", "With three times the starts, on the same potential, 1 of 119 states and 1 of 15 tops were new or over 0.05 eV lower."], "sites": [{"site_under_the_outermost_atoms_Å": 0.0, "sublattice": "A", "the_guest_lies": "in the site", "formation_energy_eV": {"rev-vdW-DF2": 0.47, "RPBE": 0.56, "BEEF-vdW": 0.53, "r²SCAN+rVV10": 0.58, "range": "0.11 eV, 21% of their mean size", "signs": "agree"}, "energy_over_that_at_5.6_Å_eV": {"rev-vdW-DF2": -0.07, "RPBE": 0.04, "BEEF-vdW": 0.01, "r²SCAN+rVV10": 0.03, "range": "0.11 eV, of values near zero", "signs": "differ"}, "in_rev-vdW-DF2": {"move_off_the_site_Å": 0.27, "height_over_the_clean_face's_outermost_atoms_Å": 0.27, "nearest_neighbours_Å": {"Si": [2.51], "Zr": [2.91, 2.92, 3.04, 3.04]}, "bader_charge_e": 0.08, "largest_move_of_a_film_atom_Å": 0.11, "it_and_its_neighbours_Å": "Al 0.00 0.00 0.27; Si -0.17 -0.03 -2.23; Zr -2.16 1.42 -1.07; Zr -1.34 -2.21 -1.08; Zr 1.32 2.22 -1.32; Zr 2.15 -1.45 -1.32"}}, {"site_under_the_outermost_atoms_Å": 0.4, "sublattice": "B", "the_guest_lies": "in the site", "formation_energy_eV": {"rev-vdW-DF2": 0.4, "RPBE": 0.46, "BEEF-vdW": 0.45, "r²SCAN+rVV10": 0.49, "range": "0.09 eV, 20% of their mean size", "signs": "agree"}, "energy_over_that_at_5.3_Å_eV": {"rev-vdW-DF2": 0.09, "RPBE": 0.18, "BEEF-vdW": 0.17, "r²SCAN+rVV10": 0.16, "range": "0.09 eV, 60% of their mean size", "signs": "agree"}, "in_rev-vdW-DF2": {"move_off_the_site_Å": 0.1, "height_over_the_clean_face's_outermost_atoms_Å": -0.33, "nearest_neighbours_Å": {"Si": [2.59, 2.59], "Zr": [2.88, 2.94, 2.95]}, "bader_charge_e": 0.34, "largest_move_of_a_film_atom_Å": 0.07, "it_and_its_neighbours_Å": "Al 0.00 0.00 -0.33; Si 1.18 -1.66 -1.93; Si 0.37 2.01 -1.93; Zr 2.71 0.60 -1.10; Zr -1.57 -2.30 -1.31; Zr -2.40 1.41 -1.31"}}, {"site_under_the_outermost_atoms_Å": 5.3, "sublattice": "B", "the_guest_lies": "in the site", "formation_energy_eV": {"rev-vdW-DF2": 0.3, "RPBE": 0.28, "BEEF-vdW": 0.28, "r²SCAN+rVV10": 0.33, "range": "0.05 eV, 17% of their mean size", "signs": "agree"}, "in_rev-vdW-DF2": {"move_off_the_site_Å": 0.02, "height_over_the_clean_face's_outermost_atoms_Å": -5.29, "nearest_neighbours_Å": {"Si": [2.62, 2.62, 2.63, 2.63], "Zr": [2.86, 2.87, 2.89, 2.89]}, "bader_charge_e": 0.8, "largest_move_of_a_film_atom_Å": 0.08, "it_and_its_neighbours_Å": "Al 0.00 0.00 -5.29; Si -1.21 1.63 -3.64; Si -0.39 -1.99 -3.64; Si 0.42 2.00 -6.95; Si 1.23 -1.63 -6.95; Zr -2.71 -0.60 -4.59; Zr -1.06 -0.24 -7.95; Zr 1.49 2.27 -4.31; Zr 2.32 -1.42 -4.31"}}, {"site_under_the_outermost_atoms_Å": 5.6, "sublattice": "A", "the_guest_lies": "in the site", "formation_energy_eV": {"rev-vdW-DF2": 0.54, "RPBE": 0.51, "BEEF-vdW": 0.52, "r²SCAN+rVV10": 0.54, "range": "0.03 eV, 6% of their mean size", "signs": "agree"}, "in_rev-vdW-DF2": {"move_off_the_site_Å": 0.22, "height_over_the_clean_face's_outermost_atoms_Å": -5.67, "nearest_neighbours_Å": {"Si": [2.49, 2.51], "Zr": [2.74, 2.74, 2.74, 2.74]}, "bader_charge_e": 0.43, "largest_move_of_a_film_atom_Å": 0.13, "it_and_its_neighbours_Å": "Al 0.00 0.00 -5.67; Si 2.25 0.50 -6.60; Si 0.71 0.16 -3.27; Zr -0.95 -2.15 -4.26; Zr -1.77 1.54 -4.26; Zr -0.11 1.91 -7.63; Zr 0.72 -1.77 -7.63"}}], "run_times": ["rev-vdW-DF2 single points on a crystal at several volumes in VASP, 3 runs (1 to 6 atoms): 364 to 877 s each on 16 vCPUs (AMD EPYC).", "RPBE single points on a crystal at several volumes in VASP, 3 runs (1 to 6 atoms): 19 to 248 s each on 16 vCPUs (AMD EPYC, Intel Xeon).", "BEEF-vdW single points on a crystal at several volumes in VASP, 3 runs (1 to 6 atoms): 347 to 932 s each on 16 vCPUs (AMD EPYC, Intel Xeon).", "r²SCAN+rVV10 single points on a crystal at several volumes in VASP, 3 runs (1 to 6 atoms): 100 to 2,069 s each on 16 vCPUs (AMD EPYC).", "a search with the learned potential PET-MAD, 5 runs (48 atoms): 36 to 60 s each on 16 vCPUs (AMD EPYC, Intel Xeon).", "rev-vdW-DF2 relaxation of a slab in VASP, with the learned potential PET-MAD choosing the steps, 7 runs (48 atoms): 341 to 615 s each on 16 vCPUs (AMD EPYC, Intel Xeon).", "rev-vdW-DF2 single point on a slab in VASP, with Bader's charges by critic2, 5 runs (48 atoms): 275 to 510 s each on 16 vCPUs (AMD EPYC, Intel Xeon).", "RPBE, BEEF-vdW and r²SCAN+rVV10 single points on a slab in VASP, 5 runs (48 atoms): 1,363 to 2,542 s each on 16 vCPUs (AMD EPYC, Intel Xeon).", "rev-vdW-DF2 test for spin in VASP, 5 runs (48 atoms): 939 to 1,684 s each on 16 vCPUs (AMD EPYC)."]}